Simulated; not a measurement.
{"formula": "As2Se3", "space_group": "C2/m", "property": "point defect", "of": {"defect": "Sn on As's site", "site": ["As", "4i", 0.2955, 0, 0.8623]}, "method": {"name": "HSE06 supercell at one k-point, with the atoms relaxed from where r²SCAN+rVV10 left them after a search in PBEsol, and corrected for its size, with r²SCAN+rVV10's changes of energy in a larger supercell of 100 atoms", "program": "VASP 6.6.1, with our DFT code for the band gap and the permittivities, and pydefect 0.10.1 for the correction", "known_error": "Twenty donors' levels were 0.13 eV from measured ones on average, but the eight deeper than 0.1 eV were 0.3 off and the worst 1.2; those tests had no larger supercell and no relaxation in the hybrid."}, "notes": ["Only the nearest neighbours are listed, so longer bonds may be left out. An element's sites are numbered in the order in which the structure lists them.", "The remaining notes are on the crystal's structure and ground state.", "The measured crystal that matches it was made under high pressure, and may be only metastable at normal pressure.", "A real form can lie above another if it is made at high pressure or temperature. DFT can also misrank two forms, as r²SCAN puts rutile above anatase, and hcp Co above bcc."], "caution": "The crystal's structure or ground state is in some doubt; see the notes after the results.", "values": {"host_band_gap_eV": 1.01, "stable_charges": [1, -1], "further_charges_may_be_stable": true, "transition_levels": [{"charges": "+1/-1", "above_valence_band_eV": 0.84, "below_conduction_band_eV": 0.17}]}, "structure": {"cell": {"a": 13.679, "b": 3.734, "c": 9.503, "beta": 94.74}, "sites": [["As", "4i", 0.1154, 0, 0.4328], ["As", "4i", 0.2955, 0, 0.8623], ["Se", "4i", 0.1309, 0, 0.9661], ["Se", "4i", 0.2728, 0, 0.3346], ["Se", "4i", 0.4665, 0, 0.7111]], "relaxed_in": "r²SCAN+rVV10", "starting_structure": "a measured one from the Crystallography Open Database"}, "ground_state": {"method": "r²SCAN+rVV10", "program": "our DFT code", "energy_above_hull_meV_per_atom": 14, "magnetic_order": "none"}, "notes_on_the_results": {"notes": ["Charges from +1 to −1 were calculated, in a supercell of 50 atoms whose images lie 9.5 Å apart. There, at one mean-value k-point, away from Γ, VASP relaxed 26 defect structures with PBEsol, and then, with r²SCAN+rVV10, the best at each charge that the defect held. A relaxation stops, often at its first step in the second functional, once it is predicted to gain under 4 meV more in the first or 8 meV in the second, and that gain is counted. One that runs out of steps may have up to 50 meV left. The size correction (after Kumagai and Oba) uses a static permittivity of 13 to 99 by axis. Each of two sites of As had its own search through the charges. The numbers here are for the site As2, on which the defect costs least in r²SCAN+rVV10, to within 0.05 eV, at a charge of +1.", "VASP then relaxed the perfect cell and three of the defect's structures in HSE06, on the same lattice but without dispersion forces. The perfect cell's atoms moved by up to 0.03 Å, which gained 0.11 eV, and the defect's structures were given the same moves beforehand. The valence-band top is the perfect cell's highest level, moved by r²SCAN's step from its k-point to the true top. The gap of 1.01 eV is HSE06's by our DFT code on r²SCAN's structure, less the 0.05 eV by which relaxing narrowed it at the cell's k-point.", "With r²SCAN+rVV10, VASP also relaxed the states that are stable or nearly so in a larger supercell, of 100 atoms whose images lie 13.7 Å apart, and corrected them likewise. That changed their energies by +0.09 eV at +1 and +0.07 eV at 0. HSE06 wasn't run in that cell, and its energies at those charges are given the same changes.", "As the Fermi level rises through the gap, the defect's charge goes from +1 to −1. (+1/−1) lies 0.84 eV above the valence-band top and 0.17 eV below the conduction-band bottom. It takes more than one electron at once, but there the charge 0 lies 0.05 eV higher, so near that a negative U isn't shown.", "Counting from the valence-band top, the study from r²SCAN+rVV10's energies, in HSE06's gap of 1.06 eV on r²SCAN's structure, has (+1/0) at 0.95 eV.", "At a charge of −1, it has 6 Se at 2.82 to 2.92 Å, where As had 6 Se at 2.51 to 2.85 Å. At a charge of +1, it has 6 Se at 2.63 to 2.73 Å, where As had 6 Se at 2.51 to 2.85 Å.", "The defect's own relaxation in HSE06 gained 0.02 eV at +1, 0.02 eV at 0 and 0.03 eV at −1.", "The following capture's numbers are only for information, and aren't settled, since one of its two states isn't counted as stable. At a charge of −1 the defect can capture a hole from the valence-band top, which frees 0.78 eV. The atoms then move, by 3.3 amu^½ Å in mass-weighted distance, and give 0.25 eV to phonons, so the emission peaks at 0.54 eV. Of that relaxation, 0.06 eV is the correction for the cell's size, mostly for the ions' polarisation beyond it. The motion and its forces are only those within the cell. By the forces that set off that motion, the phonons' mean energy is 18 meV, and so the Huang–Rhys factor is 13. That makes the band 0.16 eV wide at half its height in the cold, and 0.27 eV at 300 K. The two states' parabolas cross 0.29 eV up, which is the classical barrier to capture without light. Any error in HSE06's gap passes into these energies. This capture is at the level (0/−1), 0.78 eV above the valence-band top and 0.22 eV below the conduction-band bottom. That isn't among the levels above, since the state at a charge of 0 misses being stable by 0.05 eV where it comes nearest. In that state, with one unpaired electron, it has 6 Se at 2.70 to 2.83 Å, where As had 6 Se at 2.51 to 2.85 Å.", "The levels on the other site are only for information, and are from r²SCAN+rVV10's energies in the first supercell, counted from HSE06's valence-band top. On As1 it costs 0.02 eV more in mid-gap, and has (+1/−1) at 0.24 eV.", "The remaining notes are on the crystal's structure and ground state.", "The crystal lies 14 meV per atom above another structure of this formula, a measured one (COD 9011471) in space group P2_1/c, whose strongest bonds, judged by their lengths, form layers.", "At its size, the gap in r²SCAN+rVV10 is typically 20 to 40% too narrow, by our tests, and can be under half the real one."]}, "run_times": {"this_property": ["Our DFT code, r²SCAN single point, 2 runs (10 atoms): 6 s (40 k-points) and 14 s (160 k-points) on 4 vCPUs (AMD EPYC).", "Our DFT code, r²SCAN single point with band energies, 2 runs (10 atoms, 108 k-points): 7 s (bands at 67 k-points) and 11 s (bands at 157 k-points) on 16 vCPUs (AMD EPYC).", "Our DFT code, r²SCAN single point with band energies, 5 runs (10 atoms): from 9 s (108 k-points, bands at 10 k-points) to 18 s (108 k-points, bands at 55 k-points) on 4 vCPUs (AMD EPYC), summing to 65 s.", "Our DFT code, HSE06 single point with band energies (10 atoms, 81 k-points, bands at 13 k-points): 4.7 min on 16 vCPUs (AMD EPYC).", "Our DFT code, r²SCAN DFPT Γ-point phonons, permittivity and Born charges with their ground state (10 atoms, 108 k-points, 450-point k-mesh for the density and further k-points of its own for the field's response): 3.0 min on 16 vCPUs (AMD EPYC).", "pydefect, finite-size charge corrections, 28 runs: 2 to 4 s each on 4 vCPUs, summing to 82 s.", "Its runs, timed or not, include those on the perfect crystal, and the semilocal search for the defect's structures."]}}